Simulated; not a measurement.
{"formula": "Nb3VC2As2", "space_group": "P3m1", "property": "optical response and colour of a metal", "method": {"name": "r²SCAN", "program": "dft", "known_error": "In our tests on 21 metals, its reflectance near 633 nm missed the measured one by 4 percentage points in the median, but by 19 to 28 in copper, TiN and AuAl₂, and in an earlier test by 38 in VN."}, "notes": ["The spectrum is that of independent particles, without local fields or spin–orbit coupling. The free electrons' damping isn't calculated, but taken as 0.1 eV. The transitions between bands are smeared by 0.1 eV, and their lifetimes, which would smooth peaks and dips, are left out.", "A reflectance is a flat surface's at normal incidence, and the colour is that of its mirror reflection in daylight. They and ε are means over polarisations. The film is free-standing and has that mean ε, and the sunlight is AM1.5G. The sphere is far smaller than the wavelength, and a value for a range is a mean over photon energy.", "The lowest plasmon is taken as the first energy at which ε₁ rises through zero with an ε₂ under 2, or under 5 if that zero is sharp. The strongest peak of energy loss can lie far higher. Over 8 eV ε₁ often grazes zero, so the plasmon can be many eV wide, and another zero could have counted. Its energy hasn't been tested against measurement."], "structure": {"cell": {"a": 3.292, "c": 11.706}, "sites": [["Nb", "1a", 0, 0, 0], ["Nb", "1a", 0, 0, 0.319], ["Nb", "1b", "1/3", "2/3", 0.5144], ["V", "1b", "1/3", "2/3", 0.8203], ["C", "1c", "2/3", "1/3", 0.4167], ["C", "1c", "2/3", "1/3", 0.9016], ["As", "1a", 0, 0, 0.6744], ["As", "1b", "1/3", "2/3", 0.1596]], "relaxed_in": "r²SCAN", "starting_structure": "a calculated one from the Open Quantum Materials Database"}, "values": {"unscreened_plasma_energy_of_free_electrons_eV": 4.53, "least_unscreened_plasma_energy_over_polarisations_eV": 4.35, "polarisation_of_plasmon_and_onset": "along c", "lowest_plasmon_eV": 21.57, "interband_onset_eV": null, "reflectance_percent": {"450 nm": 45, "550 nm": 53, "633 nm": 56, "650 nm": 56}, "permittivity_at_633_nm": {"ε1": 0.25, "ε2": 23}, "interband_ε2": {"0.5 eV": 27, "0.75 eV": 40, "1 eV": 44, "1.25 eV": 33, "1.5 eV": 27, "2 eV": 23, "3 eV": 15, "5 eV": 11}, "colour_CIELAB": {"L*": 78, "a*": 1, "b*": 7, "C*": 7}, "sunlight_absorbed_by_an_opaque_piece_percent": 43, "daylight_through_a_10_nm_film_percent": 24, "width_of_hyperbolic_range_eV": 0.0, "absorption_of_a_small_sphere_in_water_um2_per_um3": {"400 to 700 nm": 13, "700 to 1350 nm": 4.7}, "mean_interband_ε2_from_800_to_2500_nm": 36}, "ground_state": {"method": "r²SCAN", "program": "dft", "energy_above_hull_meV_per_atom": 36, "magnetic_order": "none"}, "notes_on_the_results": {"notes": ["The free electrons' plasma energy is 4.53 eV (4.3 across c and 4.9 along c). The plasmon is given for light polarised along c, where the crystal conducts best. That polarisation's ε₁ first rises through zero at 0.76 eV, but with an ε₂ of 37 that is too damped to count as a plasmon. The lowest zero that is sharp, or has little loss, is the plasmon at 21.57 eV.", "Up to 8 eV, the mean ε₂ of the transitions between bands has a local peak of 44 at 1.0 eV. For light polarised along c, the ε₂ of the transitions between bands is already over 1 at 0.3 eV, the lowest energy that is looked at, so no onset is given. A clear window, in which it stays under 1 just above the plasmon, is looked for only where the plasmon lies under 5 eV.", "At 633 nm, by axis, ε is 2.8 + 21i across c and −4.8 + 28i along c. Depending on the polarisation, it reflects 53% across c and 62% along c, a contrast of 9 points.", "The absorption of a small sphere of it in water has no strong, clear peak between 0.5 and 5 eV, but rises to 44 μm² per μm³ by 5 eV. The sphere's plasmon needs ε₁ near −3.5 and a small ε₂.", "From 1.38 eV to 3.67 eV, ε₁ is negative for one polarisation and positive for another, and that is the widest of several such stretches. But to count as hyperbolic it has to be larger in size than ε₂ in both, and no such range is 0.05 eV wide. Within that stretch it comes nearest at 1.72 eV, where ε is 5.9 + 21i across c and −8.7 + 31i along c."]}, "run_times": {"this_property": ["r²SCAN single point with independent-particle optics (8 atoms, 676 k-points, 102 bands, k·p interpolation between the k-points): 71 s on 4 vCPUs (AMD EPYC)."]}}